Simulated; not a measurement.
{"formula": "SrCaPdAu", "space_group": "F-43m", "property": "optical response and colour of a metal", "method": {"name": "r²SCAN", "program": "dft", "known_error": "In our tests on 21 metals, its reflectance near 633 nm missed the measured one by 4 percentage points in the median, but by 19 to 28 in copper, TiN and AuAl₂, and in an earlier test by 38 in VN."}, "notes": ["The spectrum is that of independent particles, without local fields or spin–orbit coupling. The free electrons' damping isn't calculated, but taken as 0.1 eV. The transitions between bands are smeared by 0.1 eV, and their lifetimes, which would smooth peaks and dips, are left out.", "A reflectance is a flat surface's at normal incidence, and the colour is that of its mirror reflection in daylight. They and ε are means over polarisations. The film is free-standing and has that mean ε, and the sunlight is AM1.5G. The sphere is far smaller than the wavelength, and a value for a range is a mean over photon energy.", "r²SCAN puts the filled d bands of Au too high, so any transitions from them begin too low, in a true metal by some tenths of an eV.", "The lowest plasmon is taken as the first energy at which ε₁ rises through zero with an ε₂ under 2, or under 5 if that zero is sharp. The strongest peak of energy loss can lie far higher."], "values": {"unscreened_plasma_energy_of_free_electrons_eV": 5.24, "lowest_plasmon_eV": 7.4, "interband_onset_eV": null, "reflectance_percent": {"450 nm": 53, "550 nm": 61, "633 nm": 62, "650 nm": 61}, "permittivity_at_633_nm": {"ε1": -8.0, "ε2": 17}, "interband_ε2": {"0.5 eV": 7.5, "0.75 eV": 3.7, "1 eV": 5.4, "1.25 eV": 8.8, "1.5 eV": 18, "2 eV": 16, "3 eV": 6.4, "5 eV": 4.9}, "plasmonic_quality_−ε1/ε2_at_633_nm": 0.46, "colour_CIELAB": {"L*": 82, "a*": 0, "b*": 7, "C*": 7}, "sunlight_absorbed_by_an_opaque_piece_percent": 40, "daylight_through_a_10_nm_film_percent": 34, "absorption_of_a_small_sphere_in_water_um2_per_um3": {"400 to 700 nm": 29, "700 to 1350 nm": 8.7}, "mean_interband_ε2_from_800_to_2500_nm": 7.7}, "structure": {"cell": {"a": 7.331}, "sites": [["Sr", "4a", 0, 0, 0], ["Ca", "4b", 0.5, 0.5, 0.5], ["Pd", "4c", 0.25, 0.25, 0.25], ["Au", "4d", 0.75, 0.75, 0.75]], "relaxed_in": "r²SCAN", "starting_structure": "a calculated one from the Alexandria database"}, "ground_state": {"method": "r²SCAN", "program": "dft", "energy_above_hull_meV_per_atom": 78, "magnetic_order": "none"}, "notes_on_the_results": {"notes": ["The mean ε₁ first rises through zero at 1.26 eV, but with an ε₂ of 10 that is too damped to count as a plasmon. The lowest zero that is sharp, or has little loss, is the plasmon at 7.40 eV.", "Up to 8 eV, the mean ε₂ of the transitions between bands has local peaks of 23 at 1.7 eV and 5.4 at 5.8 eV. It is already over 1 at 0.3 eV, the lowest energy that is looked at, so no onset is given. A clear window, in which it stays under 1 just above the plasmon, is looked for only where the plasmon lies under 5 eV.", "Between 0.5 and 5 eV, a small sphere of it in water absorbs with its most prominent peak at 3.70 eV, where its cross-section for each volume is 103 μm² per μm³ and ε is −2.0 + 3.2i. The sphere's plasmon needs ε₁ near −3.5 and a small ε₂."]}, "run_times": {"this_property": ["r²SCAN single point with independent-particle optics (4 atoms, 9×9×9 k-mesh, 73 bands, k·p interpolation between the k-points): 51 s on 4 vCPUs (Intel Xeon)."]}}